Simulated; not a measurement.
{"case": "N in place of Ge or Si at the interface of Si on Si₀.₇₅Ge₀.₂₅(001)", "method": "The results below are calculated by density functional theory, and not measured. Each follows the name of its functional. The learned potential PET-MAD relaxed 248 starting structures. From its lowest, undistorted sites and displacements of the best, r²SCAN in our DFT code (PAW, 500 eV, Gaussian smearing of 0.1 eV) relaxed 46 to 0.02 eV/Å on a shifted 3×3 k-mesh, and gave the listed sites' values on 7×7. The cell keeps the clean superlattice's size. HSE06, also in our DFT code, ran on the whole cell at r²SCAN's structures. Its value is its difference from r²SCAN on 3×3, added to r²SCAN's. Taking that on 2×2 instead moves the energies and shifts that are given by up to 0.01 eV. Band edges are the bulk crystal's in the same functional, placed in the cell by the potential at its atoms. For the lower density, only each region's lowest site, and any undistorted rival of a distorted one, were relaxed again by r²SCAN in a wider cell, with spin where they had it and values on 4×4. The meshes leave a change of under about 0.03 eV between the densities unresolved. A site has spin only where a moment is given, but HSE06 also allows it on the others that have no wide gap. Nothing has spin–orbit coupling.", "check_against_measurements": "Eight partition energies, of B, P and As between Si or Ge and SiGe and of Be and Zn at junctions on GaAs and InP, were compared with values worked out from measured concentrations, after scaling to the measured alloy where that differed. r²SCAN had the preferred side right in all eight and missed them by 0.05 eV (root mean square), and HSE06 by 0.07 eV, against 0.12 eV for guessing no preference. Arsenic was tested only against Ge, and the values on Si are means over two ordered alloys, of which that with 25% Ge gave P no preference. No measurement tested the segregation energies to the interface itself, the shifts, the offsets, any interstitial, any other dopant or host, or any other sort of junction.", "numerical_checks": "In 13 cases at such junctions, r²SCAN single points in VASP came within 0.02 eV of our DFT code's for one segregation energy each and any shift, and a finer k-mesh moved those by up to 0.02 eV. A longer search found no lower site for that energy. In eight more, with Li, Na, Cu, Br, Tl, Pb, Sc and Cd, r²SCAN in VASP came within 0.03 eV.", "limits": "This is one ordered interface at 0 K, with one dopant atom in each cell. It has no steps, dislocations, vacancies, clusters or second phases, which can dominate a real sample, and nothing tests whether so much of the dopant would dissolve.", "interface": "Calculated figures here are r²SCAN's, unless another method is named. The cell is a coherent (001) superlattice of 27 Å of Si₀.₇₅Ge₀.₂₅ and 27 Å of Si, in the diamond structure, at r²SCAN's lattice constant of Si₀.₇₅Ge₀.₂₅ (a = 5.495 Å). The Si is stretched by 0.9% in the plane. The Si₀.₇₅Ge₀.₂₅ is an ordered stand-in for the random alloy, in which every atom has one Ge and three Si neighbours. Its planes come in pairs, alternately of pure Si and half Ge, and it ends at both faces in one plane of pure Si. The atoms and the period were relaxed in r²SCAN from the ideal lattice's sites. No intermixed or stepped interface was tried, and there are no dislocations.", "definitions": "The segregation energy is that of the cell with N on the lowest site found at the interface, less that with it on the lowest found in one side's interior, both in place of Ge or Si. It is negative where the dopant prefers the interface, which reaches from about 3.7 Å under the boundary to 2.7 Å over it. The boundary is the height at which Si₀.₇₅Ge₀.₂₅, below, meets Si. The energies in sites count from that lowest site at the interface. Every cell is neutral and has one dopant, so in an interior too the dopants form a sheet. Its carriers can pass to the other side, 1 to 2 nm away, so that reference isn't a bulk crystal's at a set Fermi level. The shift is the rise that the dopant gives to the bands of Si against those of Si₀.₇₅Ge₀.₂₅, from the electrostatic potential at each side's deep atoms, followed along its slope to the boundary. Only one of the cell's two interfaces is doped. An offset is the edge of Si less that of Si₀.₇₅Ge₀.₂₅. N was also tried as an interstitial, with DFT only where the potential put that near the lowest. Sites that replace different atoms are compared at the chemical potentials that the crystals Si₃Ge and Si set.", "warnings": ["The alloy is one ordered arrangement. In r²SCAN two such alloys on Si departed from a steady trend with Ge by about 0.1 eV in the conduction offset and 0.06 eV in donors' energies, so smaller values needn't have a random alloy's sign.", "Some of these results are doubtful; see the notes after them."], "dopant_density_in_1e14_per_cm2": 1.66, "segregation_energy_eV": {"from the interior of Si₀.₇₅Ge₀.₂₅": {"r2SCAN": -0.01, "HSE06": -0.02}, "from the interior of Si": {"r2SCAN": -0.12, "HSE06": -0.12}}, "band_offset_shift_eV": {"r2SCAN": -0.05, "HSE06": -0.05}, "lowest_site_at_the_interface": {"relaxed_in": "r2SCAN", "place": "the second atomic layer of Si₀.₇₅Ge₀.₂₅", "sort": "in place of Si", "height_over_the_boundary_A": -1.7, "neighbours": "3 Si at 1.83 to 1.86 Å", "replaces_atom": 75, "moved_off_that_site_A": 0.6, "moment_muB": {"r2SCAN": 1.0}}, "partition_energy_eV": {"inside Si less inside Si₀.₇₅Ge₀.₂₅": {"r2SCAN": 0.11, "HSE06": 0.11}}, "band_offsets_eV": {"r2SCAN": {"clean": {"valence": -0.06, "conduction": -0.06}, "doped": {"valence": -0.11, "conduction": -0.11}}, "HSE06": {"clean": {"valence": -0.09, "conduction": -0.06}, "doped": {"valence": -0.14, "conduction": -0.11}}}, "at_a_lower_density_in_r2SCAN": {"dopant_density_in_1e14_per_cm2": 0.83, "segregation_energy_eV": {"from the interior of Si₀.₇₅Ge₀.₂₅": 0.02, "from the interior of Si": -0.12}, "band_offset_shift_eV": -0.01, "neighbours_at_the_interface": "3 Si at 1.85 Å"}, "over_all_sorts_of_site_in_r2SCAN": {"lowest_sort": {"at the interface": "as an interstitial", "inside Si₀.₇₅Ge₀.₂₅": "as an interstitial", "inside Si": "as an interstitial"}, "segregation_energy_eV": {"from the interior of Si₀.₇₅Ge₀.₂₅": -0.02, "from the interior of Si": -0.08}, "band_offset_shift_eV": -0.09}, "sites": [{"relaxed_in": "r2SCAN", "place": "the interior of Si₀.₇₅Ge₀.₂₅", "sort": "in place of Si", "height_over_the_boundary_A": -16.1, "neighbours": "3 Si at 1.83 to 1.87 Å", "replaces_atom": 33, "moved_off_that_site_A": 0.5, "moment_muB": {"r2SCAN": 1.0}, "counts_as_the_interface": false, "energy_eV": {"r2SCAN": 0.08}}, {"relaxed_in": "r2SCAN", "place": "the interior of Si₀.₇₅Ge₀.₂₅", "sort": "as an interstitial", "height_over_the_boundary_A": -15.8, "neighbours": "3 Si at 1.72 to 1.77 Å", "largest_move_of_another_atom_A": 0.7, "moment_muB": {"r2SCAN": 1.0}, "counts_as_the_interface": false, "energy_eV": {"r2SCAN": -0.35}}, {"relaxed_in": "r2SCAN", "place": "the interior of Si₀.₇₅Ge₀.₂₅", "sort": "as an interstitial", "height_over_the_boundary_A": -15.3, "neighbours": "2 Si at 1.63 Å", "counts_as_the_interface": false, "energy_eV": {"r2SCAN": -0.25}}, {"relaxed_in": "r2SCAN", "place": "the interior of Si₀.₇₅Ge₀.₂₅", "sort": "in place of Ge", "height_over_the_boundary_A": -14.8, "neighbours": "2 Si at 1.84 Å and 1 Ge at 1.99 Å", "replaces_atom": 37, "moved_off_that_site_A": 0.5, "moment_muB": {"r2SCAN": 1.0}, "counts_as_the_interface": false, "energy_eV": {"r2SCAN": 0.36}}, {"relaxed_in": "r2SCAN", "place": "the interior of Si₀.₇₅Ge₀.₂₅", "sort": "in place of Ge", "height_over_the_boundary_A": -14.8, "neighbours": "3 Si at 1.83 to 1.87 Å", "replaces_atom": 37, "moved_off_that_site_A": 0.5, "moment_muB": {"r2SCAN": 0.9}, "counts_as_the_interface": false, "energy_eV": {"r2SCAN": 0.01, "HSE06": 0.02}}, {"relaxed_in": "r2SCAN", "place": "the sixth atomic layer of Si₀.₇₅Ge₀.₂₅", "sort": "in place of Ge", "height_over_the_boundary_A": -7.2, "neighbours": "3 Si at 1.83 to 1.87 Å", "replaces_atom": 57, "moved_off_that_site_A": 0.5, "moment_muB": {"r2SCAN": 0.9}, "counts_as_the_interface": false, "energy_eV": {"r2SCAN": 0.01}}, {"relaxed_in": "r2SCAN", "place": "the third atomic layer of Si₀.₇₅Ge₀.₂₅", "sort": "in place of Si", "height_over_the_boundary_A": -3.8, "neighbours": "3 Si at 1.83 to 1.86 Å", "replaces_atom": 71, "moved_off_that_site_A": 0.5, "moment_muB": {"r2SCAN": 1.0}, "counts_as_the_interface": true, "energy_eV": {"r2SCAN": 0.02, "HSE06": 0.03}, "band_offset_shift_eV": {"r2SCAN": 0.07, "HSE06": 0.07}}, {"relaxed_in": "r2SCAN", "place": "the third atomic layer of Si₀.₇₅Ge₀.₂₅", "sort": "in place of Ge", "height_over_the_boundary_A": -3.8, "neighbours": "3 Si at 1.83 to 1.87 Å", "replaces_atom": 69, "moved_off_that_site_A": 0.5, "moment_muB": {"r2SCAN": 1.0}, "counts_as_the_interface": true, "energy_eV": {"r2SCAN": 0.03}, "band_offset_shift_eV": {"r2SCAN": 0.03}}, {"relaxed_in": "r2SCAN", "place": "the second atomic layer of Si₀.₇₅Ge₀.₂₅", "sort": "in place of Ge", "height_over_the_boundary_A": -1.7, "neighbours": "3 Si at 1.83 to 1.87 Å", "replaces_atom": 73, "moved_off_that_site_A": 0.5, "moment_muB": {"r2SCAN": 1.0}, "counts_as_the_interface": true, "energy_eV": {"r2SCAN": 0.04}, "band_offset_shift_eV": {"r2SCAN": -0.02}}, {"relaxed_in": "r2SCAN", "place": "the second atomic layer of Si₀.₇₅Ge₀.₂₅", "sort": "in place of Si", "height_over_the_boundary_A": -1.7, "neighbours": "3 Si at 1.83 to 1.86 Å", "replaces_atom": 75, "moved_off_that_site_A": 0.6, "moment_muB": {"r2SCAN": 1.0}, "counts_as_the_interface": true, "energy_eV": {"r2SCAN": 0.0, "HSE06": 0.0}, "band_offset_shift_eV": {"r2SCAN": -0.05, "HSE06": -0.05}}, {"relaxed_in": "r2SCAN", "place": "the first atomic layer of Si₀.₇₅Ge₀.₂₅", "sort": "in place of Si", "height_over_the_boundary_A": -0.4, "neighbours": "3 Si at 1.83 to 1.87 Å", "replaces_atom": 77, "moved_off_that_site_A": 0.5, "moment_muB": {"r2SCAN": 1.0}, "counts_as_the_interface": true, "energy_eV": {"r2SCAN": 0.06}, "band_offset_shift_eV": {"r2SCAN": -0.02}}, {"relaxed_in": "r2SCAN", "place": "the interface", "sort": "as an interstitial", "height_over_the_boundary_A": 0.7, "neighbours": "3 Si at 1.72 to 1.76 Å", "largest_move_of_another_atom_A": 0.7, "moment_muB": {"r2SCAN": 0.9}, "counts_as_the_interface": true, "energy_eV": {"r2SCAN": -0.38, "HSE06": -0.46}, "band_offset_shift_eV": {"r2SCAN": -0.09, "HSE06": -0.1}}, {"relaxed_in": "r2SCAN", "place": "the second atomic layer of Si", "sort": "in place of Si", "height_over_the_boundary_A": 2.0, "neighbours": "4 Si at 2.03 to 2.05 Å", "replaces_atom": 85, "counts_as_the_interface": true, "energy_eV": {"r2SCAN": 0.14}, "band_offset_shift_eV": {"r2SCAN": null}}, {"relaxed_in": "r2SCAN", "place": "the interface", "sort": "as an interstitial", "height_over_the_boundary_A": 2.0, "neighbours": "3 Si at 1.72 to 1.76 Å", "largest_move_of_another_atom_A": 0.7, "moment_muB": {"r2SCAN": 0.9}, "counts_as_the_interface": true, "energy_eV": {"r2SCAN": -0.32}, "band_offset_shift_eV": {"r2SCAN": -0.11}}, {"relaxed_in": "r2SCAN", "place": "the interior of Si", "sort": "as an interstitial", "height_over_the_boundary_A": 12.2, "neighbours": "2 Si at 1.63 Å", "counts_as_the_interface": false, "energy_eV": {"r2SCAN": -0.1}}, {"relaxed_in": "r2SCAN", "place": "the interior of Si", "sort": "in place of Si", "height_over_the_boundary_A": 12.5, "neighbours": "3 Si at 1.82 to 1.87 Å", "replaces_atom": 117, "moved_off_that_site_A": 0.6, "moment_muB": {"r2SCAN": 1.0}, "counts_as_the_interface": false, "energy_eV": {"r2SCAN": 0.12, "HSE06": 0.12}}, {"relaxed_in": "r2SCAN", "place": "the interior of Si", "sort": "as an interstitial", "height_over_the_boundary_A": 12.8, "neighbours": "3 Si at 1.72 to 1.76 Å", "largest_move_of_another_atom_A": 0.7, "moment_muB": {"r2SCAN": 1.0}, "counts_as_the_interface": false, "energy_eV": {"r2SCAN": -0.3}}, {"relaxed_in": "r2SCAN", "place": "the interior of Si", "sort": "in place of Si", "height_over_the_boundary_A": 12.8, "neighbours": "4 Si at 2.04 Å", "replaces_atom": 117, "counts_as_the_interface": false, "energy_eV": {"r2SCAN": 0.19}}, {"relaxed_in": "r2SCAN", "place": "the interior of Si", "sort": "in place of Si", "height_over_the_boundary_A": 13.2, "neighbours": "3 Si at 1.82 to 1.87 Å", "replaces_atom": 117, "moved_off_that_site_A": 0.6, "moment_muB": {"r2SCAN": 1.0}, "counts_as_the_interface": false, "energy_eV": {"r2SCAN": 0.12}}], "change_in_an_electrons_potential_energy": {"about": "In r²SCAN, with the dopant on that lowest site: the median over the other atoms in slices of 4 Å, against the deep atoms of Si₀.₇₅Ge₀.₂₅.", "height_over_the_boundary_A": [-25, -22, -19, -14, -10, -6, -2, 2, 6, 10, 14, 18, 22, 26], "eV": [-0.01, -0.01, 0.0, 0.0, 0.01, 0.03, 0.07, 0.01, -0.03, -0.03, -0.02, -0.02, -0.02, -0.01]}, "why_null": ["For a shift in sites: the doped cell has a partly filled band or bent bands, so that the shift depends on where it's read."], "structures": {"about": "Cartesian positions in Å, both relaxed in r²SCAN. The doped one has the lowest site at the interface, and began from PET-MAD's relaxed structure. Atoms count from 1.", "cell": [[7.7711, 0.0, 0.0], [0.0, 7.7711, 0.0], [0.0, 0.0, 54.504]], "boundary_z": 27.49, "clean": ["Si 3.889 1.916 0.688", "Si 0.004 5.802 0.689", "Si 3.889 5.855 0.688", "Si 0.003 1.969 0.688", "Ge -0.028 0.000 2.053", "Ge 3.858 3.886 2.053", "Si 3.914 0.000 2.068", "Si 0.029 3.886 2.067", "Ge 1.962 0.000 3.456", "Ge 5.848 3.885 3.457", "Si 5.813 0.000 3.469", "Si 1.928 3.885 3.469", "Si 1.944 1.959 4.836", "Si 5.830 5.844 4.836", "Si 1.944 5.811 4.836", "Si 5.830 1.926 4.836", "Si 3.887 1.922 6.182", "Si 0.001 5.807 6.182", "Si 3.887 5.848 6.182", "Si 0.001 1.963 6.182", "Ge -0.022 -0.001 7.554", "Ge 3.863 3.885 7.553", "Si 3.906 0.000 7.556", "Si 0.021 3.885 7.557", "Ge 1.964 0.000 8.957", "Ge 5.849 3.885 8.956", "Si 5.809 -0.001 8.958", "Si 1.924 3.885 8.958", "Si 1.942 1.961 10.330", "Si 5.828 5.847 10.330", "Si 1.942 5.809 10.330", "Si 5.828 1.923 10.330", "Si 3.885 1.923 11.676", "Si -0.001 5.808 11.676", "Si 3.885 5.848 11.676", "Si -0.001 1.962 11.676", "Ge -0.023 -0.001 13.049", "Ge 3.862 3.885 13.049", "Si 3.903 0.000 13.050", "Si 0.018 3.885 13.050", "Ge 1.962 0.001 14.452", "Ge 5.848 3.886 14.452", "Si 5.807 0.000 14.451", "Si 1.921 3.886 14.451", "Si 1.941 1.963 15.825", "Si 5.825 5.848 15.825", "Si 1.940 5.809 15.825", "Si 5.826 1.924 15.824", "Si 3.883 1.924 17.171", "Si -0.003 5.810 17.170", "Si 3.883 5.848 17.171", "Si -0.003 1.963 17.170", "Ge -0.023 0.000 18.544", "Ge 3.862 3.886 18.544", "Si 3.902 0.001 18.543", "Si 0.016 3.886 18.543", "Ge 1.963 0.001 19.948", "Ge 5.847 3.886 19.947", "Si 5.805 0.001 19.944", "Si 1.919 3.886 19.944", "Si 1.940 1.965 21.319", "Si 5.826 5.849 21.319", "Si 1.940 5.808 21.319", "Si 5.825 1.923 21.319", "Si 3.882 1.927 22.665", "Si -0.003 5.813 22.665", "Si 3.882 5.846 22.665", "Si -0.003 1.960 22.665", "Ge -0.020 0.001 24.044", "Ge 3.865 3.887 24.044", "Si 3.900 0.001 24.032", "Si 0.014 3.886 24.032", "Ge 1.969 0.000 25.447", "Ge 5.855 3.885 25.448", "Si 5.799 0.000 25.433", "Si 1.913 3.886 25.433", "Si 1.939 1.969 26.813", "Si 5.825 5.856 26.812", "Si 1.939 5.802 26.813", "Si 5.825 1.916 26.813", "Si 3.882 1.950 28.161", "Si -0.003 5.835 28.162", "Si 3.882 5.821 28.161", "Si -0.003 1.936 28.161", "Si 0.005 0.000 29.520", "Si 3.891 3.885 29.520", "Si 3.876 0.000 29.507", "Si -0.009 3.886 29.508", "Si 1.943 0.000 30.871", "Si 5.829 3.885 30.871", "Si 5.824 0.000 30.859", "Si 1.938 3.885 30.859", "Si 1.941 1.946 32.217", "Si 5.827 5.831 32.217", "Si 1.941 5.825 32.217", "Si 5.827 1.940 32.217", "Si 3.884 1.944 33.569", "Si -0.001 5.829 33.568", "Si 3.884 5.827 33.568", "Si -0.002 1.942 33.569", "Si 0.000 0.000 34.921", "Si 3.885 3.886 34.921", "Si 3.883 0.000 34.919", "Si -0.002 3.886 34.919", "Si 1.942 0.000 36.273", "Si 5.828 3.885 36.273", "Si 5.827 0.000 36.271", "Si 1.941 3.885 36.271", "Si 1.942 1.943 37.624", "Si 5.827 5.829 37.623", "Si 1.942 5.828 37.623", "Si 5.827 1.942 37.623", "Si 3.885 1.943 38.975", "Si -0.001 5.828 38.975", "Si 3.885 5.828 38.975", "Si -0.001 1.943 38.975", "Si 0.000 0.000 40.326", "Si 3.885 3.885 40.327", "Si 3.885 0.000 40.327", "Si -0.001 3.886 40.327", "Si 1.942 0.000 41.678", "Si 5.828 3.886 41.678", "Si 5.828 0.000 41.678", "Si 1.943 3.886 41.678", "Si 1.943 1.943 43.030", "Si 5.828 5.828 43.030", "Si 1.943 5.829 43.030", "Si 5.828 1.943 43.030", "Si 3.886 1.943 44.381", "Si 0.000 5.828 44.381", "Si 3.886 5.829 44.381", "Si 0.000 1.943 44.382", "Si 0.000 0.000 45.732", "Si 3.886 3.886 45.732", "Si 3.886 0.000 45.734", "Si 0.001 3.886 45.734", "Si 1.942 0.001 47.084", "Si 5.828 3.886 47.084", "Si 5.830 0.001 47.085", "Si 1.945 3.886 47.086", "Si 1.944 1.942 48.437", "Si 5.829 5.828 48.436", "Si 1.944 5.830 48.436", "Si 5.829 1.944 48.436", "Si 3.887 1.941 49.788", "Si 0.001 5.826 49.788", "Si 3.887 5.831 49.788", "Si 0.001 1.946 49.788", "Si -0.001 0.001 51.133", "Si 3.885 3.886 51.133", "Si 3.890 0.000 51.146", "Si 0.004 3.886 51.146", "Si 1.938 0.000 52.485", "Si 5.823 3.886 52.485", "Si 5.837 0.000 52.498", "Si 1.952 3.886 52.497", "Si 1.946 1.936 53.843", "Si 5.832 5.821 53.844", "Si 1.946 5.836 53.843", "Si 5.831 1.950 53.844"], "doped": ["Si 3.906 1.918 0.706", "Si 0.020 5.803 0.706", "Si 3.906 5.857 0.706", "Si 0.020 1.971 0.706", "Ge -0.001 0.002 2.076", "Ge 3.885 3.887 2.076", "Si 3.941 0.002 2.091", "Si 0.055 3.887 2.090", "Ge 1.992 0.002 3.485", "Ge 5.878 3.887 3.485", "Si 5.844 0.002 3.497", "Si 1.957 3.887 3.496", "Si 1.983 1.961 4.869", "Si 5.870 5.846 4.869", "Si 1.983 5.813 4.869", "Si 5.870 1.928 4.869", "Si 3.930 1.924 6.220", "Si 0.044 5.809 6.221", "Si 3.930 5.851 6.219", "Si 0.044 1.966 6.221", "Ge 0.031 0.002 7.597", "Ge 3.916 3.887 7.596", "Si 3.959 0.002 7.599", "Si 0.074 3.887 7.602", "Ge 2.020 0.002 9.005", "Ge 5.904 3.887 9.005", "Si 5.865 0.002 9.005", "Si 1.982 3.887 9.008", "Si 2.011 1.962 10.386", "Si 5.893 5.850 10.383", "Si 2.010 5.812 10.386", "Si 5.893 1.925 10.383", "Si 3.956 1.922 11.740", "Si 0.068 5.810 11.732", "Si 3.956 5.852 11.740", "Si 0.068 1.964 11.732", "Ge 0.056 0.001 13.108", "Ge 3.942 3.887 13.114", "Si 3.988 0.001 13.125", "Si 0.095 3.887 13.109", "Ge 2.039 0.001 14.520", "Ge 5.932 3.886 14.520", "Si 5.901 0.001 14.531", "Si 1.999 3.887 14.515", "Si 2.026 1.966 15.894", "Si 5.928 5.842 15.906", "Si 2.026 5.808 15.894", "Si 5.928 1.930 15.906", "Si 3.974 1.924 17.234", "Si 0.101 5.798 17.269", "Si 3.974 5.849 17.234", "Si 0.101 1.975 17.268", "Ge 0.071 0.001 18.626", "Ge 3.967 3.886 18.604", "Si 3.989 0.001 18.607", "Si 0.152 3.886 18.679", "Ge 2.061 0.000 20.027", "Ge 5.934 3.886 20.023", "Si 5.886 0.000 20.010", "Si 2.090 3.886 20.087", "Si 2.101 1.922 21.448", "Si 5.912 5.854 21.386", "Si 2.101 5.849 21.448", "Si 5.912 1.917 21.386", "Si 4.046 1.856 22.845", "Si 0.091 5.793 22.691", "Si 4.046 5.915 22.845", "Si 0.091 1.978 22.691", "Ge 0.119 0.000 23.984", "Ge 3.884 3.885 24.082", "Si 4.169 -0.001 24.402", "Si 0.014 3.885 24.068", "Ge 2.017 -0.001 25.450", "Ge 5.838 3.885 25.493", "N 5.362 -0.001 25.790", "Si 1.905 3.885 25.451", "Si 1.855 1.953 26.803", "Si 5.657 6.160 26.676", "Si 1.855 5.817 26.803", "Si 5.657 1.609 26.676", "Si 3.802 1.915 28.119", "Si -0.155 5.922 28.038", "Si 3.802 5.855 28.119", "Si -0.155 1.848 28.038", "Si -0.073 -0.001 29.494", "Si 3.831 3.885 29.429", "Si 3.785 -0.001 29.496", "Si -0.194 3.885 29.318", "Si 1.854 0.000 30.844", "Si 5.739 3.885 30.805", "Si 5.743 -0.001 30.824", "Si 1.806 3.885 30.693", "Si 1.843 1.976 32.131", "Si 5.747 5.823 32.164", "Si 1.843 5.794 32.131", "Si 5.747 1.947 32.164", "Si 3.791 1.961 33.496", "Si -0.079 5.818 33.512", "Si 3.791 5.810 33.496", "Si -0.079 1.953 33.512", "Si -0.067 0.000 34.856", "Si 3.810 3.885 34.871", "Si 3.796 0.000 34.838", "Si -0.074 3.885 34.876", "Si 1.872 0.000 36.218", "Si 5.755 3.886 36.226", "Si 5.750 0.000 36.199", "Si 1.872 3.886 36.228", "Si 1.882 1.941 37.578", "Si 5.763 5.835 37.570", "Si 1.882 5.831 37.578", "Si 5.763 1.937 37.570", "Si 3.827 1.941 38.933", "Si -0.061 5.832 38.929", "Si 3.827 5.831 38.933", "Si -0.061 1.940 38.929", "Si -0.050 0.001 40.290", "Si 3.837 3.886 40.286", "Si 3.836 0.001 40.291", "Si -0.052 3.886 40.283", "Si 1.896 0.001 41.646", "Si 5.782 3.886 41.644", "Si 5.782 0.001 41.647", "Si 1.896 3.886 41.641", "Si 1.906 1.945 43.000", "Si 5.792 5.828 43.002", "Si 1.906 5.828 43.000", "Si 5.792 1.944 43.002", "Si 3.852 1.944 44.358", "Si -0.033 5.828 44.358", "Si 3.852 5.829 44.358", "Si -0.033 1.945 44.358", "Si -0.023 0.001 45.713", "Si 3.862 3.887 45.714", "Si 3.862 0.001 45.715", "Si -0.023 3.887 45.716", "Si 1.922 0.001 47.070", "Si 5.807 3.887 47.071", "Si 5.809 0.001 47.071", "Si 1.924 3.887 47.073", "Si 1.933 1.943 48.428", "Si 5.818 5.829 48.428", "Si 1.933 5.831 48.428", "Si 5.818 1.945 48.428", "Si 3.879 1.941 49.785", "Si -0.007 5.827 49.785", "Si 3.879 5.833 49.785", "Si -0.007 1.947 49.785", "Si 0.000 0.001 51.136", "Si 3.886 3.887 51.135", "Si 3.891 0.001 51.148", "Si 0.005 3.887 51.148", "Si 1.942 0.002 52.492", "Si 5.827 3.887 52.492", "Si 5.842 0.002 52.505", "Si 1.956 3.887 52.504", "Si 1.959 1.937 53.856", "Si 5.845 5.823 53.856", "Si 1.959 5.837 53.856", "Si 5.845 1.951 53.856"]}, "notes_on_the_results": {"warnings": ["At the interface r²SCAN puts N 0.38 eV lower as an interstitial, so the main values aren't those of its lowest site.", "In r²SCAN a site in the third atomic layer of Si₀.₇₅Ge₀.₂₅ is only 0.02 eV over the interface's lowest and gives a shift of +0.07 eV, so the shift hangs on which is taken.", "Inside Si₀.₇₅Ge₀.₂₅, r²SCAN puts N 0.37 eV lower as an interstitial, so the main value from there isn't counted from its lowest site.", "Inside Si, r²SCAN puts N 0.42 eV lower as an interstitial, so the main value from there isn't counted from its lowest site."]}, "run_times": ["r²SCAN relaxation in our DFT code, 69 runs (160 to 320 atoms): 93 to 484 s each on 16 vCPUs (AMD EPYC, Intel Xeon).", "search of the dopant's sites with the learned potential PET-MAD (160 atoms): 936 s on 16 vCPUs (AMD EPYC).", "r²SCAN single point in our DFT code, 38 runs (2 to 161 atoms): 8 to 428 s each on 16 vCPUs (AMD EPYC).", "run in our DFT code that needed a larger machine, 2 runs (161 atoms): 402 to 428 s each on 32 vCPUs (AMD EPYC).", "r²SCAN single point in our DFT code, 5 runs (161 to 320 atoms): 381 to 1,363 s each on 60 vCPUs (Intel Xeon).", "r²SCAN single point in our DFT code, 16 runs (160 to 320 atoms): 146 to 511 s each on 32 vCPUs (AMD EPYC).", "HSE06 single point in our DFT code, 6 runs (160 to 161 atoms): 124 to 163 s each on 32 vCPUs (AMD EPYC).", "HSE06 single point in our DFT code, 5 runs (160 to 161 atoms): 233 to 797 s each on 60 vCPUs (AMD EPYC, Intel Xeon).", "HSE06 single point in our DFT code, 3 runs (2 to 160 atoms): 9 to 118 s each on 16 vCPUs (AMD EPYC).", "r²SCAN relaxation in our DFT code, 3 runs (320 atoms): 348 to 370 s each on 32 vCPUs (AMD EPYC).", "r²SCAN band edges of a bulk crystal in our DFT code, 4 runs (2 to 8 atoms): 5 to 10 s each on 16 vCPUs (AMD EPYC).", "HSE06 band edges of a bulk crystal in our DFT code, 2 runs (2 to 8 atoms): 11 to 12 s each on 16 vCPUs (AMD EPYC)."]}